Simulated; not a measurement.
{"formula": "ScZr2Zn9", "space_group": "R-3m", "property": "relaxed structure and formation energy", "method": {"name": "r²SCAN", "program": "dft", "known_error": "On alloys and other crystals with few anions or none in our tests, it missed measured formation enthalpies by 0.05 eV per atom and volumes by 1.5% on average. Its competing phases and elements may have used any of our builds. Put on one zero, their energies agreed within 0.13 meV per atom in nine of ten, but about one magnetic run in fifty ended in another state."}, "notes": ["A learned potential took the relaxation's first steps, and DFT finished it. No distortion of lower symmetry was looked for, except any that an order of spins or orbitals brings, so the crystal may be unstable against one.", "The hull is built from a list of measured and predicted phases of these elements, in the same method. Most of those were relaxed by a learned potential and then loosely by DFT, which in a few left the potential's cell as it was.", "In our tests the cohesive energies of 22 transition metals missed by 0.4 eV per atom on average, and a compound carries its elements' errors in proportion.", "The states at the Fermi level are averaged over about 0.1 eV.", "A label such as Zn1 counts that element's sites, in the structure's order.", "The formation energy is relative to hcp Sc (ferromagnetic in r²SCAN, unlike the real metal; the moments lower that metal by about 40 meV per Sc atom), ω-Zr (lower in r²SCAN than its usual form) and hcp Zn.", "Our list of phases has no other structure of this formula, so none was compared.", "r²SCAN can give a metal moments that are too large, or that the real one lacks, and can choose the wrong order."], "values": {"formation_energy_eV_per_atom": -0.323, "energy_above_hull_meV_per_atom": 11, "cohesive_energy_eV_per_atom": 2.71, "band_gap_eV": 0.0, "states_at_fermi_level_per_eV_per_atom": 0.44, "unenhanced_sommerfeld_coefficient_mJ_per_K2_per_mol_of_atoms": 1.03, "density_g_per_cm3": 7.02, "volume_Å3_per_atom": 16.07, "magnetic_order": "ferromagnetic", "kind_of_order_is_decided_in_this_method": true, "net_moment_μB_per_formula_unit": 2.19, "dimensions_of_bonding": 3, "is_polar": false, "nearest_neighbours_Å": {"Zn–Zn": 2.55, "Zr–Zn": 2.99, "Sc–Zn": 3.0}, "neighbours": {"Sc": "18 Zn (6 at 3.00 and 12 at 3.33 Å) and 2 Zr at 3.57 Å", "Zr": "12 Zn (6 at 2.99, 3 at 3.00 and 3 at 3.05 Å), 3 Zr at 3.20 Å and 1 Sc at 3.57 Å", "Zn1": "6 Zn at 2.56 Å and 6 Zr at 3.05 Å [icosahedron]", "Zn2": "9 Zn (3 at 2.55, 3 at 2.58 and 3 at 3.00 Å) and 3 Sc at 3.00 Å", "Zn3": "7 Zn at 2.55 to 2.65 Å, 3 Zr (2 at 2.99 and 1 at 3.00 Å) and 2 Sc at 3.33 Å [icosahedron]"}, "lowest_mixture_of_other_formulas": [{"formula": "ZrZn3", "space_group": "P6_3/mmc", "share_of_atoms": 0.667, "formation_energy_eV_per_atom": -0.322, "structure_is_from": "the Materials Project"}, {"formula": "ScZn3", "space_group": "Pnma", "share_of_atoms": 0.333, "formation_energy_eV_per_atom": -0.359, "structure_is_by_analogy": true}], "energy_above_that_mixture_meV_per_atom": 11}, "structure": {"cell": {"a": 5.192, "c": 24.784}, "sites": [["Sc", "3a", 0, 0, 0], ["Zr", "6c", 0, 0, 0.144], ["Zn", "3b", 0, 0, 0.5], ["Zn", "6c", 0, 0, 0.3349], ["Zn", "18h", 0.1635, 0.8365, 0.2495]], "relaxed_in": "r²SCAN", "before_relaxation": {"source": "a calculated one from the Alexandria database", "space_group": "R-3m", "cell": {"a": 5.254, "c": 24.972}, "sites": [["Sc", "3a", 0, 0, 0], ["Zr", "6c", 0, 0, 0.143], ["Zn", "3b", 0, 0, 0.5], ["Zn", "6c", 0, 0, 0.3351], ["Zn", "18h", 0.163, 0.837, 0.2488]]}}, "run_times": {"relaxation_and_ground_state": ["The learned potential PET-MAD, first guess at the structure, which DFT may not use (12 atoms): 11 s on 4 vCPUs (AMD EPYC).", "r²SCAN single point, 3 runs (12 atoms): from 7 s (256 k-points, light settings) to 12 s (256 k-points, spin-polarised, light settings) on 4 vCPUs (AMD EPYC), summing to 31 s.", "r²SCAN single point, 12 runs (spin-polarised): from 12 s (12 atoms, 500 k-points) to 2.1 min (48 atoms, 196 k-points) on 16 vCPUs (AMD EPYC), summing to 8.1 min.", "r²SCAN relaxation, 4 runs (spin-polarised): from 17 s (12 atoms, 196 k-points, 5 steps) to 58 s (48 atoms, 49 k-points, 4 steps) on 16 vCPUs (AMD EPYC), summing to 2.6 min.", "r²SCAN single point (12 atoms, 256 k-points, spin-polarised, light settings): 67 s on 4 vCPUs (AMD EPYC).", "r²SCAN single point with band energies (12 atoms, 784 k-points, bands at 150 k-points, spin-polarised): 28 s on 16 vCPUs (AMD EPYC).", "Together these used 3.1 vCPU-hours."]}}